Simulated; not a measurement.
{"formula": "ZnGeF6", "space_group": "R-3", "property": "surface energy and band edges", "of": {"face": "(0 1 -1 2)", "termination": "F, with 2 F at 1.24 Å beneath it as cut"}, "method": {"name": "r²SCAN on a slab, with HSE06 for the band edges that are marked so", "program": "dft", "known_error": "In our tests on ten faces, ionisation energies were on average 0.4 eV off in HSE06 and 0.8 in r²SCAN, and up to 1.1 and 1.7 too low (MgO), and seven faces' affinities 0.3 and 0.4 eV off on average, and up to 0.9 and 1.2; the surface energy is untested."}, "notes": ["The band edges are the crystal's own, and leave out the face's states in the gap.", "The cut breaks 7.6 Zn–F (2.02 Å) bonds per nm², for the two new faces together.", "The slab is bare and stoichiometric. A learned potential (PET-OMat) chose its cut and starting positions, from which r²SCAN relaxed it, with its middle held. A reconstruction may have been missed.", "The remaining notes are on the crystal's structure and ground state.", "The gap of a halide in r²SCAN is typically 25 to 35% too narrow, by our tests."], "values": {"surface_energy_J_per_m2": 0.41, "ionisation_energy_eV": 10.7, "electron_affinity_eV": 5.18, "ionisation_energy_hse06_eV": 12.06, "electron_affinity_hse06_eV": 4.79, "gap_at_face_eV": 5.17, "filled_surface_states_above_valence_top_eV": 0.35, "tensile_surface_stress_averaged_over_directions_N_per_m": 0.5, "outer_atoms_move_out_from_slab_middle_A": {"F": 0.06}}, "structure": {"cell": {"a": 4.96, "c": 13.279}, "sites": [["Zn", "3a", 0, 0, 0], ["Ge", "3b", 0, 0, 0.5], ["F", "18f", 0.0226, 0.3869, 0.2451]], "relaxed_in": "r²SCAN", "starting_structure": "a calculated one, made by putting other elements into a structure from the Materials Project or the Crystallography Open Database and relaxing it with the learned potential PET-OMat", "slab": {"atoms": 40, "thickness_A": 18.0, "surface_cell": {"a": 4.96, "b": 5.27, "gamma": 90.0}}}, "ground_state": {"method": "r²SCAN", "program": "dft", "energy_above_hull_meV_per_atom": 0, "magnetic_order": "none"}, "run_times": {"this_property": ["The learned potential PET-OMat, first guess at the structure, which DFT may not use (8 atoms): 7 s on 4 vCPUs (AMD EPYC).", "The learned potential PET-OMat, screening and relaxations of candidate slabs, 3 runs (at most 128 atoms): from 1.9 min (1 face) to 15 min (14 faces) on 16 vCPUs (AMD EPYC), summing to 20 min.", "r²SCAN relaxation in a fixed cell, 5 runs (cell with vacuum): from 13 s (24 atoms, 16 k-points, 5 steps) to 39 s (48 atoms, 8 k-points, 10 steps) on 16 vCPUs (AMD EPYC), summing to 2.2 min.", "r²SCAN single point, 6 runs (cell with vacuum): from 9 s (24 atoms, 20 k-points) to 28 s (80 atoms, 15 k-points) on 16 vCPUs (AMD EPYC), summing to 91 s.", "r²SCAN single point, 4 runs: from 6 s (8 atoms, 140 k-points) to 15 s (16 atoms, 90 k-points) on 4 vCPUs (AMD EPYC), summing to 46 s.", "r²SCAN single point with band energies, 2 runs (cell with vacuum): 32 s (40 atoms, 20 k-points, bands at 38 k-points) and 70 s (80 atoms, 15 k-points, bands at 29 k-points) on 16 vCPUs (AMD EPYC).", "r²SCAN single point with band energies, 2 runs (8 atoms, bands at 1 k-point): 5 s (4×4×4 k-mesh) and 5 s (98 k-points) on 4 vCPUs (AMD EPYC).", "HSE06 single point (8 atoms, 4×4×4 k-mesh): 8 s on 16 vCPUs (AMD EPYC).", "HSE06 single point, 2 runs (cell with vacuum): 20 s (24 atoms, 9 k-points) and 44 s (48 atoms, 6 k-points) on 16 vCPUs (AMD EPYC).", "Together these used 7.2 vCPU-hours.", "These runs were for 3 cuts of its faces together."]}}